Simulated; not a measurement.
{"material": "C2/m Ta₂Te₃(20-1) on I4/mcm Ni₂B(110)", "family": "joints between two conductors", "design": {"substrate": "Ni2B", "film": "Ta2Te3", "fit": 1}, "method": "One abrupt interface between two stoichiometric slabs in vacuum, at 0 K, with the film strained to the substrate. Indices are on the axes of each space group's standard setting. Each crystal was relaxed beforehand in r²SCAN+rVV10 in VASP. The learned potential PET-MAD ranked its faces and endings, and with D3 chose the arrangement, and but for magnetic metals and some other magnets set the film's thinning and inner displacements and each slab's far face, which DFT holds as they are. r²SCAN+rVV10 in our DFT code (PAW, 480 eV, dipole correction) relaxed up to 6 Å on each side of the interface, and the same atoms of each slab alone, for up to three pairs of endings. The values are those of the pair with the highest work of separation less the cost of its two cuts, which is the potential's less what the bare slabs gain in DFT.", "check_against_measurements": {"summary": "The works were compared with published values for 30 pairs. The 6 pairs of solid elements, whose values rest on estimated surface energies, were 0.27 J/m² off (root mean square), but the 24 of a metal on a carbide, nitride or boride, mostly measured as liquid drops and then raised by 28% (the median by which the solid metals' calculated surface energies exceed their liquids' measured surface tensions), were 1.3 J/m² too high on average, and their differences hardly beat predicting none (1.15 against 1.26 J/m²). The work functions of 41 faces, nearly all of elements, were 0.31 eV off, and 0.11 eV too low on average. Works between other compounds, and the distance, are unchecked. About a fifth of the library was added after this comparison: most of its magnets, ordered alloys and semimetals, every crystal of over 24 atoms, and those with Pr, Nd or a noble gas.", "properties": {"work of separation": {"bar": "missed, with an error in a change of 1.18 J/m², against a bar of 0.45 and 1.44 for predicting no change", "least_change_taken_as_resolved": "1.45 J/m²"}, "contact potential": {"bar": "missed, with an error in a change of 0.41 eV, against a bar of 0.30 and 0.82 for predicting no change", "least_change_taken_as_resolved": "0.45 eV"}}}, "warnings": ["Nothing tests how far the two crystals would react in time, or whether this interface could be grown. Other faces, endings or oxygen contents can give very different values."], "substrate": {"formula": "Ni2B", "space_group": "I4/mcm", "lattice_lengths_A": [4.922, 4.922, 4.195], "face": "(110)", "cells_in_the_ending": 1, "outer_planes_before_relaxing": "Ni₂, Ni at 1.2 Å, B₂ at 1.7 Å, Ni at 2.3 Å", "on_the_relaxed_bare_face": "each element's outermost atom lies at a depth of 0.0 Å for Ni and 1.6 Å for B", "bare_work_function_eV": 4.77}, "film": {"formula": "Ta2Te3", "space_group": "C2/m", "lattice_lengths_A": [14.65, 3.519, 12.299], "face": "(20-1)", "cells_in_the_ending": 1, "outer_planes_before_relaxing": "Te, Te₂ at 0.8 Å, Ta at 1.9 Å, Ta at 2.3 Å", "on_the_relaxed_bare_face": "each element's outermost atom lies at a depth of 0.0 Å for Te and 1.9 Å for Ta", "note": "The lattice lengths are the unstrained crystal's, and the bare levels the strained film's.", "bare_work_function_eV": 4.86}, "fit": "3 cells of Ta₂Te₃(20-1) on 8 of Ni₂B(110), with [010] along [1-12], in 116.8 Å² and 252 atoms; the film is strained by +4.9% and +2.7% in the plane and −2.8% along its normal", "values": {"work_of_separation_J_per_m2": 1.65, "shortest_distance_across_A": 2.4, "contact_potential_eV": 0.09}, "standard_errors": {}, "definitions": {"work_of_separation_J_per_m2": "The energy to part the interface into two relaxed slabs, with the film still strained.", "shortest_distance_across_A": "The shortest distance between an atom of the substrate and one of the film.", "contact_potential_eV": "The film's work function less the substrate's, on the bare faces that join."}, "search": ["the learned potential PET-MAD, with D3's dispersion, relaxed 32 placings of 2 pairs of endings, and has a work of separation of 1.69 J/m² for this one", "Ni₂B ends, before relaxing and in one cell of its face, in Ni₂, Ni at 1.2 Å, B₂ at 1.7 Å, Ni at 2.3 Å", "Ta₂Te₃ ends, before relaxing and in one cell of its face, in Te, Te₂ at 0.8 Å, Ta at 1.9 Å, Ta at 2.3 Å"], "other_endings": ["in the same DFT with Ni₂B ending in Ni, B₂ at 0.6 Å, Ni at 1.1 Å, Ni₂ at 2.3 Å, which ranks 0.56 J/m² behind: contact potential +0.07 eV and work of separation 1.09 J/m², with a bare work function of 4.79 eV for Ni₂B and Te–Ni nearest across (its joined cell's furthest atom, of Ni, moved 0.85 Å)"], "bonding": "shortest distance across 2.40 Å (Te–Ni, the film's atom first); contacts within 1.17 times their covalent radii and 0.7 Å of both atoms' shortest: Te–Ni 18.8 per nm² at 2.40–3.06 Å", "structure": {"cell_A": [[-1.632, 10.779, 0.0], [-10.293, -3.593, 0.0], [0.0, 0.0, 40.32]], "symbols": "Ni B B Ni Ni Ni Ni B B Ni Ni Ni Ni B B Ni Ni Ni Ni B B Ni Ni Ni Ni B B Ni Ni Ni Ni B B Ni Ni Ni Ni B B Ni Ni Ni Ni B B Ni Ni Ni Ni B B Ni Ni Ni Ni B B Ni Ni Ni Ni B B Ni Ni Ni Ni B B Ni Ni Ni Ni B B Ni Ni Ni Ni B B Ni Ni Ni Ni B B Ni Ni Ni Ni B B Ni Ni Ni Ni B B Ni Ni Ni Ni B B Ni Ni Ni Ni B B Ni Ni Ni Ni B B Ni Ni Ni Ni B B Ni Ni Ni Ni B B Ni Ni Ni Ni B B Ni Ni Ni Ni B B Ni Ni Ni Ni B B Ni Ni Ni Ni B B Ni Ni Ni Ni B B Ni Ni Ni Ni B B Ni Ni Ni Ni B B Ni Ni Ni Ni B B Ni Ni Ni Ni B B Ni Ni Ni Ni B B Ni Ni Ni Te Te Te Ta Ta Ta Ta Te Te Te Te Te Te Ta Ta Ta Ta Te Te Te Te Te Te Ta Ta Ta Ta Te Te Te Te Te Te Ta Ta Ta Ta Te Te Te Te Te Te Ta Ta Ta Ta Te Te Te Te Te Te Ta Ta Ta Ta Te Te Te", "substrate_atoms": 192, "positions_from_the_learned_potential_A": [[-8.54, 2.69, 7.13], [-6.51, 2.68, 7.63], [-7.58, 0.9, 7.63], [-5.55, 0.89, 8.12], [-9.54, 3.3, 9.36], [-7.53, 2.09, 9.37], [-5.55, 0.9, 10.51], [-7.59, 0.9, 11.09], [-6.5, 2.7, 11.09], [-8.54, 2.69, 11.65], [-6.56, 1.5, 12.82], [-4.55, 0.29, 12.82], [-8.54, 2.69, 14.0], [-6.5, 2.69, 14.56], [-7.59, 0.9, 14.56], [-5.55, 0.9, 15.13], [-9.53, 3.29, 16.29], [-7.53, 2.09, 16.32], [-5.56, 0.91, 17.48], [-7.56, 0.93, 18.04], [-6.48, 2.7, 18.08], [-8.54, 2.68, 18.73], [-6.55, 1.47, 19.76], [-4.53, 0.32, 19.69], [-10.44, 6.28, 7.13], [-8.41, 6.28, 7.63], [-9.48, 4.5, 7.63], [-7.45, 4.49, 8.12], [-11.44, 6.89, 9.36], [-9.43, 5.68, 9.37], [-7.45, 4.49, 10.51], [-9.49, 4.49, 11.09], [-8.4, 6.29, 11.09], [-10.43, 6.29, 11.65], [-8.46, 5.1, 12.82], [-6.45, 3.89, 12.82], [-10.43, 6.29, 14.0], [-8.4, 6.29, 14.56], [-9.48, 4.49, 14.56], [-7.45, 4.49, 15.12], [-11.44, 6.89, 16.29], [-9.43, 5.68, 16.3], [-7.45, 4.47, 17.44], [-9.54, 4.43, 18.01], [-8.39, 6.31, 17.99], [-10.44, 6.28, 18.64], [-8.44, 5.07, 19.56], [-6.4, 3.91, 19.71], [-4.47, 2.69, 7.13], [-2.44, 2.68, 7.63], [-3.52, 0.9, 7.63], [-1.49, 0.89, 8.12], [-5.48, 3.3, 9.36], [-3.47, 2.09, 9.37], [-1.49, 0.9, 10.51], [-3.52, 0.9, 11.09], [-2.44, 2.7, 11.09], [-4.47, 2.69, 11.65], [-2.49, 1.5, 12.82], [-0.49, 0.29, 12.82], [-4.47, 2.69, 14.0], [-2.44, 2.69, 14.56], [-3.52, 0.9, 14.56], [-1.49, 0.9, 15.13], [-5.47, 3.3, 16.3], [-3.47, 2.09, 16.31], [-1.5, 0.89, 17.46], [-3.52, 0.89, 18.05], [-2.44, 2.7, 18.05], [-4.46, 2.7, 18.68], [-2.49, 1.51, 19.7], [-0.51, 0.28, 19.64], [-6.37, 6.28, 7.13], [-4.34, 6.28, 7.63], [-5.42, 4.5, 7.63], [-3.39, 4.49, 8.12], [-7.38, 6.89, 9.36], [-5.37, 5.68, 9.37], [-3.39, 4.49, 10.51], [-5.42, 4.49, 11.09], [-4.34, 6.29, 11.09], [-6.37, 6.29, 11.65], [-4.39, 5.1, 12.82], [-2.39, 3.89, 12.82], [-6.37, 6.29, 14.0], [-4.34, 6.29, 14.56], [-5.42, 4.49, 14.56], [-3.39, 4.49, 15.12], [-7.37, 6.9, 16.29], [-5.36, 5.68, 16.3], [-3.39, 4.5, 17.45], [-5.43, 4.48, 18.04], [-4.33, 6.33, 18.04], [-6.36, 6.29, 18.65], [-4.35, 5.11, 19.63], [-2.38, 3.88, 19.67], [-6.64, -0.9, 7.13], [-4.61, -0.91, 7.63], [-7.32, 8.09, 7.63], [-5.29, 8.08, 8.12], [-7.64, -0.29, 9.36], [-5.63, -1.5, 9.37], [-5.29, 8.08, 10.51], [-7.32, 8.08, 11.09], [-4.61, -0.9, 11.09], [-6.64, -0.9, 11.65], [-6.29, 8.69, 12.82], [-4.28, 7.48, 12.82], [-6.64, -0.9, 14.0], [-4.61, -0.9, 14.56], [-7.32, 8.08, 14.56], [-5.29, 8.09, 15.12], [-7.64, -0.29, 16.32], [-5.63, -1.49, 16.3], [-5.28, 8.1, 17.44], [-7.27, 8.12, 18.03], [-4.6, -0.9, 18.07], [-6.62, -0.9, 18.7], [-6.27, 8.71, 19.72], [-4.29, 7.49, 19.69], [-0.41, 2.69, 7.13], [-8.67, -0.91, 7.63], [-9.75, -2.69, 7.63], [-9.35, 8.08, 8.12], [-1.42, 3.3, 9.36], [-9.7, -1.5, 9.37], [-7.72, -2.69, 10.51], [-9.75, -2.7, 11.09], [-8.67, -0.9, 11.09], [-0.41, 2.69, 11.65], [-8.72, -2.09, 12.82], [-8.35, 7.48, 12.82], [-0.41, 2.69, 14.0], [-8.67, -0.9, 14.56], [-9.75, -2.69, 14.56], [-7.72, -2.69, 15.11], [-1.42, 3.3, 16.31], [-9.71, -1.51, 16.29], [-7.71, -2.69, 17.43], [-9.75, -2.7, 18.02], [-8.71, -0.95, 18.01], [-0.42, 2.68, 18.66], [-8.78, -2.11, 19.68], [-8.35, 7.51, 19.6], [-2.31, 6.28, 7.13], [-10.57, 2.68, 7.63], [-1.35, 4.5, 7.63], [-9.62, 0.89, 8.12], [-3.31, 6.89, 9.36], [-1.3, 5.68, 9.37], [-9.62, 0.9, 10.51], [-1.36, 4.49, 11.09], [-10.57, 2.7, 11.09], [-2.31, 6.29, 11.65], [-10.62, 1.5, 12.82], [-8.61, 0.29, 12.82], [-2.31, 6.29, 14.0], [-10.57, 2.69, 14.56], [-1.36, 4.49, 14.56], [-9.62, 0.9, 15.12], [-3.31, 6.89, 16.3], [-1.3, 5.68, 16.3], [-9.61, 0.9, 17.44], [-1.36, 4.51, 18.04], [-10.58, 2.68, 18.05], [-2.31, 6.29, 18.68], [-10.63, 1.47, 19.67], [-8.65, 0.27, 19.6], [-4.21, 9.88, 7.13], [-2.18, 9.87, 7.63], [-3.25, 8.09, 7.63], [-11.52, 4.49, 8.12], [-3.58, -0.29, 9.36], [-3.2, 9.27, 9.37], [-11.52, 4.49, 10.51], [-3.26, 8.08, 11.09], [-2.17, 9.88, 11.09], [-4.21, 9.88, 11.65], [-2.23, 8.69, 12.82], [-10.51, 3.89, 12.82], [-4.21, 9.88, 14.0], [-2.17, 9.88, 14.56], [-3.26, 8.08, 14.56], [-11.52, 4.49, 15.11], [-3.58, -0.29, 16.31], [-3.2, 9.27, 16.3], [-1.23, 8.07, 17.42], [-3.26, 8.08, 18.06], [-2.18, 9.85, 18.04], [-4.2, 9.88, 18.69], [-2.23, 8.68, 19.68], [-10.55, 3.87, 19.66], [-3.49, -0.33, 33.19], [-1.53, 9.21, 32.49], [-8.56, 8.03, 32.38], [-5.9, 8.48, 31.35], [-1.84, -0.04, 30.95], [-9.17, -3.15, 30.64], [-6.74, -0.88, 30.3], [-4.1, -0.43, 29.27], [-1.91, 9.16, 29.11], [-9.11, 7.94, 28.45], [-4.46, 8.76, 26.06], [-10.02, -3.18, 25.45], [-6.7, -0.78, 25.22], [-3.97, -0.34, 24.09], [-2.8, 9.09, 23.89], [-8.99, -1.17, 23.56], [-7.47, 8.27, 23.25], [-4.91, 8.63, 21.99], [-10.33, -3.26, 22.08], [-7.21, -0.92, 21.35], [-4.57, 6.85, 33.19], [-0.98, 5.62, 32.49], [-8.02, 4.44, 32.38], [-5.36, 4.88, 31.35], [-2.93, 7.15, 30.95], [-10.26, 4.03, 30.64], [-7.82, 6.31, 30.3], [-5.19, 6.76, 29.27], [-1.37, 5.57, 29.11], [-8.56, 4.35, 28.45], [-3.92, 5.17, 26.06], [-11.13, 3.93, 25.48], [-7.77, 6.38, 25.3], [-5.1, 6.84, 24.14], [-2.23, 5.49, 23.89], [-10.15, 5.94, 23.72], [-6.94, 4.62, 23.28], [-4.38, 5.09, 22.07], [-1.17, 7.54, 22.07], [-8.46, 6.25, 21.67], [-4.03, 3.26, 33.19], [-0.44, 2.03, 32.49], [-7.47, 0.85, 32.38], [-4.81, 1.29, 31.35], [-2.39, 3.56, 30.95], [-9.71, 0.44, 30.64], [-7.28, 2.72, 30.3], [-4.64, 3.16, 29.27], [-0.82, 1.97, 29.11], [-8.02, 0.76, 28.45], [-3.37, 1.57, 26.06], [-10.54, 0.36, 25.41], [-7.23, 2.73, 25.27], [-4.53, 3.18, 24.1], [-1.69, 1.87, 23.87], [-9.55, 2.38, 23.62], [-6.39, 1.1, 23.15], [-3.77, 1.47, 21.96], [-0.66, 3.96, 22.01], [-7.94, 2.74, 21.4]], "relaxed_positions_A": [[-8.54, 2.69, 7.13], [-6.51, 2.68, 7.63], [-7.58, 0.9, 7.63], [-5.55, 0.89, 8.12], [-9.54, 3.3, 9.36], [-7.53, 2.09, 9.37], [-5.55, 0.9, 10.51], [-7.59, 0.9, 11.09], [-6.5, 2.7, 11.09], [-8.54, 2.69, 11.65], [-6.56, 1.5, 12.82], [-4.55, 0.29, 12.82], [-8.54, 2.69, 14.0], [-6.5, 2.69, 14.56], [-7.59, 0.9, 14.56], [-5.55, 0.9, 15.14], [-9.53, 3.28, 16.3], [-7.52, 2.09, 16.32], [-5.56, 0.91, 17.49], [-7.56, 0.93, 18.04], [-6.48, 2.69, 18.09], [-8.54, 2.69, 18.75], [-6.55, 1.47, 19.79], [-4.52, 0.33, 19.7], [-10.44, 6.28, 7.13], [-8.41, 6.28, 7.63], [-9.48, 4.5, 7.63], [-7.45, 4.49, 8.12], [-11.44, 6.89, 9.36], [-9.43, 5.68, 9.37], [-7.45, 4.49, 10.51], [-9.49, 4.49, 11.09], [-8.4, 6.29, 11.09], [-10.43, 6.29, 11.65], [-8.46, 5.1, 12.82], [-6.45, 3.89, 12.82], [-10.43, 6.29, 14.0], [-8.4, 6.29, 14.56], [-9.48, 4.49, 14.56], [-7.45, 4.49, 15.12], [-11.44, 6.89, 16.3], [-9.43, 5.68, 16.3], [-7.46, 4.47, 17.45], [-9.54, 4.44, 18.0], [-8.38, 6.33, 17.99], [-10.43, 6.29, 18.66], [-8.44, 5.07, 19.56], [-6.41, 3.9, 19.73], [-4.47, 2.69, 7.13], [-2.44, 2.68, 7.63], [-3.52, 0.9, 7.63], [-1.49, 0.89, 8.12], [-5.48, 3.3, 9.36], [-3.47, 2.09, 9.37], [-1.49, 0.9, 10.51], [-3.52, 0.9, 11.09], [-2.44, 2.7, 11.09], [-4.47, 2.69, 11.65], [-2.49, 1.5, 12.82], [-0.49, 0.29, 12.82], [-4.47, 2.69, 14.0], [-2.44, 2.69, 14.56], [-3.52, 0.9, 14.56], [-1.49, 0.9, 15.13], [-5.47, 3.3, 16.31], [-3.47, 2.09, 16.32], [-1.5, 0.89, 17.48], [-3.52, 0.89, 18.06], [-2.45, 2.7, 18.05], [-4.45, 2.7, 18.71], [-2.48, 1.52, 19.72], [-0.5, 0.27, 19.66], [-6.37, 6.28, 7.13], [-4.34, 6.28, 7.63], [-5.42, 4.5, 7.63], [-3.39, 4.49, 8.12], [-7.38, 6.89, 9.36], [-5.37, 5.68, 9.37], [-3.39, 4.49, 10.51], [-5.42, 4.49, 11.09], [-4.34, 6.29, 11.09], [-6.37, 6.29, 11.65], [-4.39, 5.1, 12.82], [-2.39, 3.89, 12.82], [-6.37, 6.29, 14.0], [-4.34, 6.29, 14.56], [-5.42, 4.49, 14.56], [-3.39, 4.49, 15.13], [-7.37, 6.9, 16.29], [-5.37, 5.68, 16.3], [-3.39, 4.49, 17.46], [-5.43, 4.48, 18.04], [-4.34, 6.3, 18.02], [-6.36, 6.3, 18.66], [-4.38, 5.11, 19.65], [-2.38, 3.89, 19.69], [-6.64, -0.9, 7.13], [-4.61, -0.91, 7.63], [-7.32, 8.09, 7.63], [-5.29, 8.08, 8.12], [-7.64, -0.29, 9.36], [-5.63, -1.5, 9.37], [-5.29, 8.08, 10.51], [-7.32, 8.08, 11.09], [-4.61, -0.9, 11.09], [-6.64, -0.9, 11.65], [-6.29, 8.69, 12.82], [-4.28, 7.48, 12.82], [-6.64, -0.9, 14.0], [-4.61, -0.9, 14.56], [-7.32, 8.08, 14.56], [-5.29, 8.09, 15.13], [-7.64, -0.29, 16.32], [-5.64, -1.49, 16.31], [-5.28, 8.1, 17.46], [-7.27, 8.11, 18.03], [-4.6, -0.89, 18.07], [-6.62, -0.9, 18.73], [-6.26, 8.71, 19.75], [-4.29, 7.49, 19.68], [-0.41, 2.69, 7.13], [-8.67, -0.91, 7.63], [-9.75, -2.69, 7.63], [-9.35, 8.08, 8.12], [-1.42, 3.3, 9.36], [-9.7, -1.5, 9.37], [-7.72, -2.69, 10.51], [-9.75, -2.7, 11.09], [-8.67, -0.9, 11.09], [-0.41, 2.69, 11.65], [-8.72, -2.09, 12.82], [-8.35, 7.48, 12.82], [-0.41, 2.69, 14.0], [-8.67, -0.9, 14.56], [-9.75, -2.69, 14.56], [-7.72, -2.69, 15.12], [-1.42, 3.3, 16.31], [-9.71, -1.5, 16.29], [-7.71, -2.68, 17.44], [-9.75, -2.69, 18.01], [-8.71, -0.93, 18.01], [-0.44, 2.7, 18.67], [-8.8, -2.09, 19.68], [-8.34, 7.52, 19.64], [-2.31, 6.28, 7.13], [-10.57, 2.68, 7.63], [-1.35, 4.5, 7.63], [-9.62, 0.89, 8.12], [-3.31, 6.89, 9.36], [-1.3, 5.68, 9.37], [-9.62, 0.9, 10.51], [-1.36, 4.49, 11.09], [-10.57, 2.7, 11.09], [-2.31, 6.29, 11.65], [-10.62, 1.5, 12.82], [-8.61, 0.29, 12.82], [-2.31, 6.29, 14.0], [-10.57, 2.69, 14.56], [-1.36, 4.49, 14.56], [-9.62, 0.9, 15.12], [-3.31, 6.89, 16.31], [-1.31, 5.69, 16.3], [-9.61, 0.9, 17.45], [-1.36, 4.51, 18.03], [-10.58, 2.69, 18.04], [-2.32, 6.29, 18.69], [-10.64, 1.48, 19.68], [-8.65, 0.29, 19.62], [-4.21, 9.88, 7.13], [-2.18, 9.87, 7.63], [-3.25, 8.09, 7.63], [-11.52, 4.49, 8.12], [-3.58, -0.29, 9.36], [-3.2, 9.27, 9.37], [-11.52, 4.49, 10.51], [-3.26, 8.08, 11.09], [-2.17, 9.88, 11.09], [-4.21, 9.88, 11.65], [-2.23, 8.69, 12.82], [-10.51, 3.89, 12.82], [-4.21, 9.88, 14.0], [-2.17, 9.88, 14.56], [-3.26, 8.08, 14.56], [-11.52, 4.49, 15.12], [-3.58, -0.29, 16.32], [-3.21, 9.28, 16.3], [-1.24, 8.08, 17.43], [-3.25, 8.09, 18.05], [-2.18, 9.84, 18.04], [-4.2, 9.88, 18.72], [-2.23, 8.68, 19.7], [-10.56, 3.88, 19.67], [-3.46, -0.34, 33.17], [-1.5, 9.21, 32.47], [-8.54, 8.03, 32.36], [-5.88, 8.47, 31.33], [-1.82, -0.04, 30.93], [-9.14, -3.16, 30.62], [-6.71, -0.88, 30.29], [-4.08, -0.44, 29.25], [-1.89, 9.15, 29.09], [-9.09, 7.94, 28.43], [-4.44, 8.75, 26.04], [-10.02, -3.17, 25.44], [-6.7, -0.81, 25.14], [-3.99, -0.36, 24.1], [-2.76, 9.11, 23.87], [-8.99, -1.18, 23.51], [-7.43, 8.26, 23.14], [-4.85, 8.62, 21.99], [-10.33, -3.27, 22.06], [-7.2, -0.93, 21.32], [-4.55, 6.84, 33.17], [-0.96, 5.61, 32.47], [-7.99, 4.43, 32.36], [-5.33, 4.88, 31.33], [-2.91, 7.14, 30.93], [-10.23, 4.03, 30.62], [-7.8, 6.3, 30.29], [-5.16, 6.75, 29.25], [-1.34, 5.56, 29.09], [-8.54, 4.34, 28.43], [-3.89, 5.16, 26.04], [-11.13, 3.92, 25.47], [-7.78, 6.36, 25.22], [-5.12, 6.81, 24.14], [-2.17, 5.48, 23.87], [-10.18, 5.93, 23.71], [-6.9, 4.61, 23.18], [-4.3, 5.08, 22.08], [-1.18, 7.54, 22.06], [-8.51, 6.22, 21.66], [-4.01, 3.25, 33.17], [-0.41, 2.02, 32.47], [-7.45, 0.84, 32.36], [-4.79, 1.28, 31.33], [-2.36, 3.55, 30.93], [-9.69, 0.43, 30.62], [-7.26, 2.71, 30.29], [-4.62, 3.16, 29.25], [-0.8, 1.97, 29.09], [-8.0, 0.75, 28.43], [-3.35, 1.57, 26.04], [-10.54, 0.34, 25.39], [-7.26, 2.73, 25.2], [-4.55, 3.18, 24.12], [-1.65, 1.88, 23.83], [-9.57, 2.36, 23.59], [-6.38, 1.1, 23.09], [-3.77, 1.47, 21.98], [-0.65, 3.96, 21.98], [-7.96, 2.72, 21.38]], "largest_force_eV_per_A": 0.057}, "run_times": ["structure search with the learned potential PET-MAD and D3 (252 atoms): 561 s on 16 vCPUs (AMD EPYC).", "r²SCAN+rVV10 relaxation of a slab in our DFT code, 5 runs (60 to 252 atoms): 127 to 1,734 s each on 16 vCPUs (Intel Xeon).", "r²SCAN+rVV10 single point of a slab in our DFT code, 2 runs (252 atoms): 853 to 871 s each on 60 vCPUs (Intel Xeon).", "r²SCAN+rVV10 single point of a slab in our DFT code, 3 runs (60 to 192 atoms): 233 to 723 s each on 16 vCPUs (Intel Xeon)."]}